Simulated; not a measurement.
{"formula": "CrTiVTe4", "space_group": "Cm", "property": "magnetic ground state among collinear orders", "method": {"name": "r²SCAN", "program": "dft", "known_error": "On metals of V to Ni other than oxides and halides in our tests, it told rightly whether a magnet has a net moment or is an antiferromagnet in 82 of 96, made strong magnets' net moments 14% too large on average, and gave moments to 13 of 22 that have no magnetic order. Its competing phases and elements may have used any of our builds. Put on one zero, their energies agreed within 0.13 meV per atom in nine of ten, but about one magnetic run in fifty ended in another state."}, "notes": ["The moments are spins alone, and a site's is that within a sphere whose radius is about 0.4 of its atom's shortest bond.", "A label such as Te1 counts that element's sites, in the structure's order.", "The values with spin–orbit coupling rest on a further run, with no atom moved and the spins started along c. All the others leave it out.", "The polarisation is averaged over about 0.1 eV.", "Moments that are too large can reverse the polarisation's sign, as they do in iron.", "r²SCAN can give a metal moments that are too large, or that the real one lacks, and can choose the wrong order."], "caution": "Some of these results are doubtful; see the notes after them.", "values": {"magnetic_order": "ferromagnetic", "kind_of_order_is_decided_in_this_method": true, "net_moment_μB_per_formula_unit": 7.0, "magnetisation_T": 0.46, "site_moments_μB": {"Cr": 3.41, "Ti": 0.98, "V": 2.44, "Te1": -0.1, "Te2": -0.13, "Te3": -0.15, "Te4": -0.14}, "spin_polarisation_at_fermi_level_percent": 99, "with_spin_orbit": {"sizes_of_spin_moments_μB": {"Cr": 3.42, "Ti": 0.99, "V": 2.44, "Te": 0.13}, "net_spin_moment_μB_per_formula_unit": 7.04}, "without_it_on_the_same_k_points": {"sizes_of_spin_moments_μB": {"Cr": 3.41, "Ti": 0.99, "V": 2.44, "Te": 0.13}, "net_spin_moment_μB_per_formula_unit": 7.01}, "list_of_orders": [{"order": "parallel spins", "energy_meV_per_magnetic_atom": 0}, {"order": "spins opposed in none of the Ti–V pairs at 3.22 Å, all of the Cr–V pairs at 3.37 Å, all of the Cr–Ti pairs at 3.72 Å, all of the Cr–V pairs at 5.22 Å and none of the Cr–Ti pairs at 6.19 Å", "energy_meV_per_magnetic_atom": 15.2}, {"order": "spins opposed in all of the Ti–V pairs at 3.22 Å, all of the Cr–V pairs at 3.37 Å, all of the Cr–Ti pairs at 3.72 Å, all of the Cr–V pairs at 5.22 Å and all of the Cr–Ti pairs at 6.19 Å (0.7 μB on Ti)", "energy_meV_per_magnetic_atom": 16.8}, {"order": "Cr and V opposed to Ti (spins opposed in all of the Ti–V pairs at 3.22 Å, none of the Cr–V pairs at 3.37 Å, all of the Cr–Ti pairs at 3.72 Å, none of the Cr–V pairs at 5.22 Å and all of the Cr–Ti pairs at 6.19 Å) (0.7 μB on Ti)", "energy_meV_per_magnetic_atom": 29}, {"order": "Cr and Ti opposed to V (spins opposed in all of the Ti–V pairs at 3.22 Å, all of the Cr–V pairs at 3.37 Å, none of the Cr–Ti pairs at 3.72 Å, all of the Cr–V pairs at 5.22 Å and none of the Cr–Ti pairs at 6.19 Å) (0.7 μB on Ti)", "energy_meV_per_magnetic_atom": 32}, {"order": "Cr opposed to Ti and V (spins opposed in none of the Ti–V pairs at 3.22 Å, all of the Cr–V pairs at 3.37 Å, all of the Cr–Ti pairs at 3.72 Å, all of the Cr–V pairs at 5.22 Å and all of the Cr–Ti pairs at 6.19 Å)", "energy_meV_per_magnetic_atom": 39}]}, "structure": {"cell": {"a": 14.322, "b": 4.009, "c": 7.003, "beta": 118.08}, "sites": [["Cr", "2a", 0, 0, 0], ["Ti", "2a", 0.4854, 0, 0.4496], ["V", "2a", 0.7372, 0, 0.7216], ["Te", "2a", 0.1091, 0, 0.7552], ["Te", "2a", 0.3698, 0, 0.6913], ["Te", "2a", 0.6218, 0, 0.268], ["Te", "2a", 0.8608, 0, 0.1694]], "relaxed_in": "r²SCAN", "starting_structure": "a calculated one, made by putting other elements into a structure from the Materials Project or the Crystallography Open Database and relaxing it with the learned potential PET-OMat"}, "ground_state": {"method": "r²SCAN", "program": "dft", "energy_above_hull_meV_per_atom": 22}, "notes_on_the_results": {"notes": ["By their coarse meshes of k-points, the list's energies can be several meV off.", "This is the lowest state found from 26 collinear starts. The list's distances and energies, per Cr or Ti or V atom, are from rougher runs with fewer k-points, on the structure to which parallel spins first relaxed. With the two compared states relaxed and with the full k-points, the best other state (spins opposed in all of the Ti–V pairs at 3.22 Å, all of Cr–V at 3.37 Å, all of Cr–Ti at 3.72 Å, all of Cr–V at 5.22 Å and all of Cr–Ti at 6.19 Å) lies 12.1 meV per Cr or Ti or V atom higher. The list leaves out further states, from +17.2 up.", "The minority spin has a gap of 0.26 eV, with the Fermi level within 0.05 eV of its lower edge."]}}